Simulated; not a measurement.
{"formula": "Fe3SnGe", "space_group": "R-3m", "property": "Bader charges", "method": {"name": "r²SCAN, with Bader's analysis of the density", "program": "our DFT code", "known_error": "In our tests on over 100 crystals, our DFT code's and VASP's mean charges of an element differed by 0.01 e in the median, and by about 0.3 e at most, in perchlorates, where our DFT code's match a calculation with all the electrons."}, "notes": ["A Bader charge is not an oxidation state: in a salt it's usually smaller, and in an alloy it also counts how the atoms share the space.", "Our own script averages the atoms' charges, and gives any maximum of the density on a bond between two like atoms of a non-metal or metalloid to those atoms.", "Electrons between the atoms, as in an electride, count as an atom's unless the density has a maximum there.", "The values leave out spin–orbit coupling.", "The remaining notes are on the crystal's structure and ground state.", "r²SCAN puts the magnetic metals Cr, Fe and Co too low in energy beside many of their compounds, so one that has been made can seem unstable, most of all where that element is among its competing phases. r²SCAN puts grey tin, the reference for Sn, about 0.1 eV per atom too far below white tin, the metal (against the real difference in Mehl et al., arXiv:2010.07168). So a metal's formation energy can be about 0.1 eV too high for each Sn atom, as our fit to measured intermetallics also finds, with a wide scatter. That changes its energy above the hull only where elemental Sn is a competing phase.", "r²SCAN can give a metal moments that are too large, or that the real one lacks, and can choose the wrong order."], "values": {"mean_charges_e": {"Fe": 0.12, "Sn": 0.0, "Ge": -0.37}, "mean_basin_volumes_Å3": {"Fe": 11.9, "Sn": 22.5, "Ge": 18.2}}, "structure": {"cell": {"a": 5.101, "c": 20.355}, "sites": [["Fe", "18h", 0.1634, 0.8366, 0.4462], ["Sn", "6c", 0, 0, 0.3317], ["Ge", "6c", 0, 0, 0.116]], "relaxed_in": "r²SCAN", "starting_structure": "a calculated one, made by putting other elements into a structure from the Materials Project or the Crystallography Open Database and relaxing it with the learned potential PET-OMat"}, "ground_state": {"method": "r²SCAN", "program": "our DFT code", "energy_above_hull_meV_per_atom": 66, "magnetic_order": "ferromagnetic"}, "run_times": {"this_property": ["Our DFT code, r²SCAN single point with Bader charges (10 atoms, 784 k-points, spin-polarised): 25 s on 16 vCPUs (AMD EPYC)."]}}